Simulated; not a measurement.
{"formula": "La7Co2Sn3", "space_group": "Cmmm", "property": "relaxed structure and formation energy", "method": {"name": "r²SCAN", "program": "dft", "known_error": "On alloys and other crystals with few anions or none in our tests, it missed measured formation enthalpies by 0.05 eV per atom and volumes by 1.5% on average. Its competing phases and elements may have used any of our builds. Put on one zero, their energies agreed within 0.13 meV per atom in nine of ten, but about one magnetic run in fifty ended in another state."}, "notes": ["A learned potential took the relaxation's first steps, and DFT finished it. No distortion of lower symmetry was looked for, except any that an order of spins or orbitals brings, so the crystal may be unstable against one.", "The values with spin–orbit coupling rest on a further run, with no atom moved. All the others leave it out.", "The hull is built from a list of measured and predicted phases of these elements, in the same method. Most of those were relaxed by a learned potential and then loosely by DFT, which in a few left the potential's cell as it was.", "In our tests the cohesive energies of 22 transition metals missed by 0.4 eV per atom on average, and a compound carries its elements' errors in proportion.", "The states at the Fermi level are averaged over about 0.1 eV.", "A label such as La1 counts that element's sites, in the structure's order.", "The formation energy is relative to double hcp La, ferromagnetic fcc Co (lower in r²SCAN than its usual form) and grey Sn.", "Our list of phases has no other structure of this formula, so none was compared.", "r²SCAN puts the magnetic metals Cr, Fe and Co too low in energy beside many of their compounds, so one that has been made can seem unstable, most of all where that element is among its competing phases. In our tests, the formation energies of CoSb, Co₂P, Zr₂Co, HfCo₂, FeGe, FeSi and Cr₃Si lay about 0.1 to 0.2 eV per atom above measured ones, but those of Pt's alloys with Cr or Fe (CrPt₃, FePt, FePt₃ and Fe₃Pt) lay about as far below. r²SCAN puts grey tin, the reference for Sn, about 0.1 eV per atom too far below white tin, the metal (against the real difference in Mehl et al., arXiv:2010.07168). So a metal's formation energy can be about 0.1 eV too high for each Sn atom, as our fit to measured intermetallics also finds, with a wide scatter. That changes its energy above the hull only where elemental Sn is a competing phase."], "values": {"formation_energy_eV_per_atom": -0.503, "energy_above_hull_meV_per_atom": 84, "cohesive_energy_eV_per_atom": 4.4, "band_gap_eV": 0.0, "states_at_fermi_level_per_eV_per_atom": 0.44, "unenhanced_sommerfeld_coefficient_mJ_per_K2_per_mol_of_atoms": 1.04, "density_g_per_cm3": 6.76, "volume_Å3_per_atom": 29.59, "magnetic_order": "none", "formation_energy_with_spin_orbit_eV_per_atom": -0.503, "band_gap_with_spin_orbit_eV": 0.0, "states_at_fermi_level_with_spin_orbit_per_eV_per_atom": 0.45, "dimensions_of_bonding": 3, "is_polar": false, "nearest_neighbours_Å": {"La–Co": 2.48, "La–Sn": 3.41}, "neighbours": {"La1 and La3": "2 Co at 2.62 to 2.79 Å (178 to 180° apart), 4 Sn at 3.41 to 3.78 Å and 8 La at 3.61 to 3.90 Å", "La2": "1 Co at 2.95 Å, 6 La (2 at 3.42, 2 at 3.90 and 2 at 3.93 Å) and 6 Sn (4 at 3.65 and 2 at 3.71 Å)", "La4": "2 Co at 2.48 Å (175° apart), 8 La (4 at 3.61, 2 at 3.66 and 2 at 3.93 Å) and 4 Sn (2 at 3.62 and 2 at 3.75 Å)", "Co": "6 La at 2.48 to 2.95 Å [octahedron, uneven bonds]", "Sn1": "12 La (4 at 3.61, 4 at 3.75 and 4 at 3.78 Å) [cuboctahedron]", "Sn2": "10 La at 3.41 to 3.71 Å"}, "lowest_mixture_of_other_formulas": [{"formula": "La5CoSn2", "space_group": "Pbam", "share_of_atoms": 0.857, "formation_energy_eV_per_atom": -0.594, "structure_is_from": "Alexandria"}, {"formula": "La4Sn3", "space_group": "I-43d", "share_of_atoms": 0.083, "formation_energy_eV_per_atom": -0.931, "structure_is_by_analogy": true}, {"formula": "Co", "share_of_atoms": 0.059}], "energy_above_that_mixture_meV_per_atom": 84}, "structure": {"cell": {"a": 5.231, "b": 27.361, "c": 4.962}, "sites": [["La", "2a", 0, 0, 0], ["La", "4i", 0, 0.2097, 0], ["La", "4i", 0, 0.3959, 0], ["La", "4j", 0, 0.0984, 0.5], ["Co", "4i", 0, 0.102, 0], ["Sn", "2c", 0.5, 0, 0.5], ["Sn", "4j", 0, 0.3104, 0.5]], "relaxed_in": "r²SCAN", "before_relaxation": {"source": "a calculated one from the Alexandria database", "space_group": "Cmmm", "cell": {"a": 5.275, "b": 26.944, "c": 5.026}, "sites": [["La", "2a", 0, 0, 0], ["La", "4i", 0, 0.2104, 0], ["La", "4i", 0, 0.3954, 0], ["La", "4j", 0, 0.0976, 0.5], ["Co", "4i", 0, 0.1032, 0], ["Sn", "2c", 0.5, 0, 0.5], ["Sn", "4j", 0, 0.3091, 0.5]]}}, "notes_on_the_results": {"notes": ["No lower state came from starting with parallel spins."]}, "run_times": {"relaxation_and_ground_state": ["The learned potential PET-OMat, first guess at the structure, which DFT may not use (12 atoms): 7 s on 4 vCPUs (Intel Xeon).", "r²SCAN single point, 2 runs (12 atoms): 23 s (128 k-points, light settings) and 29 s (30 k-points, spin-polarised) on 4 vCPUs (Intel Xeon).", "r²SCAN single point, 3 runs (12 atoms): from 11 s to 15 s (both of those: 128 k-points, spin-polarised, light settings) on 16 vCPUs, summing to 40 s.", "r²SCAN relaxation (12 atoms, 100 k-points, 6 steps): 27 s on 16 vCPUs (Intel Xeon).", "r²SCAN single point with band energies (12 atoms, 128 k-points, bands at 125 k-points): 24 s on 16 vCPUs (Intel Xeon).", "r²SCAN single point with density of states (12 atoms, 60 k-points, 480-point k-mesh for the density of states): 18 s on 16 vCPUs (AMD EPYC).", "r²SCAN+SOC single point with density of states (12 atoms, 60 k-points, 480-point k-mesh for the density of states): 58 s on 16 vCPUs (AMD EPYC).", "Together these used 48 vCPU-minutes."]}}